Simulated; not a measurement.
{"subject": "Diffusion of one Bi adatom on Pd(111)", "series": ["Adatoms on Pd(111), in which the adatom changes", "Bi adatoms on metals' close-packed faces, in which the substrate's metal changes"], "substrate": "The cell has Pd₆₄ and one adatom, in 10.96 × 10.96 Å at 60°, and is 22.1 Å high. It was cut from the fcc crystal (a = 3.875 Å in PBEsol), with close-packed rows along x, and its lowest 32 atoms are held. The clean slab was relaxed in each semilocal method, also from one random shake, which found nothing lower by over 0.02 eV. No other reconstruction was tried, whatever the real face does.", "method": {"PBEsol": "Plane-wave PAW in the DFT code, with a cutoff of 420 eV (the middle of a smooth one), 3 × 3 k-points centred on Γ, Gaussian smearing of 0.15 eV extrapolated to zero, and a dipole correction. Sites and saddles were run without spin, unless a test of each found a lower magnetic state. Each site and saddle is converged to 0.03 eV/Å on DFT's own forces, and each saddle's DFT curvature along its path is negative or nearly zero, unless a doubt says otherwise. Forces had an SCF tolerance of 1e-6 eV an atom, which is looser than the default. Each energy had the default, and the program's search for lower electronic states. In a magnetic slab that search keeps the order of the slab's moments.", "r²SCAN+rVV10": "Converged in the same way at its own lattice constant (+0.4%), with a cutoff of 450 eV. Its points began at PBEsol's, and it had no search of its own for other sites or paths.", "RPBE": "Converged in the same way at its own lattice constant (+2.7%), with a cutoff of 420 eV. Its points began at PBEsol's, and it had no search of its own for other sites or paths.", "search": "The learned potential PET-MAD-S v1.6.0, corrected to this case's 8 PBEsol points, proposed the structures. From 6 unlike places it found 2 sites and traced 1 path between sites, and 4 exchanges with one surface atom, of which DFT followed the lowest if it came within about 0.6 eV of the hops. Every energy here is DFT's, but which sites a saddle joins, and the stability of each point in other directions, rest on that corrected potential. An exchange that DFT didn't follow can still end far below the adatom's lowest site.", "left_out": "The energies have no zero-point or thermal part, and no spin–orbit coupling. The cell is neutral, and the surface has no defects but those named."}, "known_errors": ["Against 87 measured barriers on flat faces, mostly of metals, r²SCAN+rVV10's median error is 26% (0.08 eV), more often too high than too low, which misses our mark of 20%. Between cases that share an adatom or a substrate and differ by over 0.1 eV, it has the right order in 169 of 186 pairs, with a mean error of 47% of the mean difference. The measurements have errors too, and those of different laboratories sometimes differ severalfold. On the 67 that all three have, the median errors are 25% in r²SCAN+rVV10, 26% in PBEsol and 19% in RPBE.", "Against 26 measured adsorption energies of metal atoms, nearly all on metals, r²SCAN+rVV10's median error is 26% (0.53 eV; always guessing the measured median gives 15%), and it binds too strongly in 21. That misses our mark of 10%.", "A harder search from other starts, begun on another potential, was made for 24 random cases of this sort. It changed none of 31 barriers by over 0.03 eV, and 2 more had a value in only one of the searches. Rearranged structures are only met by chance, and it met one over 0.1 eV below the usual search's lowest in 1 of those cases. In one its lowest site was 1.6 eV (20%) higher.", "In 15 random cases on flat metals, two more layers with a finer k-mesh and more vacuum changed barriers by a mean of 0.01 eV (2% of their mean size) and at most 0.03 eV, and adsorption energies by a mean of 0.04 eV (1% or less of their mean size) and at most 0.14 eV. In 1 case the larger cell gave no barrier. In one more the two cells' lowest sites were unlike structures, 2.8 eV apart.", "In 11 random cases on flat metals, a wider cell changed barriers by a mean of 0.01 eV (3% of their mean size) and at most 0.07 eV, and adsorption energies by a mean of 0.04 eV (1% of their mean size) and at most 0.11 eV. In one more the two cells' lowest sites were unlike structures, 1.1 eV apart."], "meanings": "An adsorption energy is from the clean slab and the free atom, and is negative where the atom binds. A barrier for hopping is the highest saddle on the lowest route that was found from the adatom's lowest site to a copy of it, less that site's energy. A structure counts as rearranged, and not as a site, if an atom of the slab has left its place, or if the adatom lies over 2 Å below where it would touch the slab from above (by covalent radii).", "doubts": ["Some of these results are doubtful; see the notes after them."], "energies_eV": {"barrier for hopping, in the easiest direction": {"PBEsol": 0.119, "r²SCAN+rVV10": 0.119, "RPBE": 0.104}, "adsorption energy": {"PBEsol": -4.701, "r²SCAN+rVV10": -4.287, "RPBE": -3.598}}, "agreement_between_methods": ["The barrier for hopping spans 0.015 eV among these 3 methods, or 13% of their mean size.", "The adsorption energy spans 1.103 eV among these 3 methods, or 26% of their mean size.", "They agree on the sign of each energy that more than one of them gives."], "rates_per_second": {"about": "At 25, 100, 250 and 400 °C, for crossing one copy of that saddle from the site that its barrier counts from, by transition-state theory with no tunnelling or recrossing. Every method takes PBEsol's prefactors, which treat the adatom alone, on a held slab, as a quantum harmonic oscillator. The prefactors haven't been checked against measurements, and an error of 0.1 eV in a barrier changes a rate 49-fold at 25 °C and 5.6-fold at 400 °C.", "hopping, in the easiest direction": {"prefactor": "1.5e12, 1.5e12, 1.5e12, 1.5e12 (from vibrations of 2.0, 2.0 and 4.1 THz at the site, and 2.6 and 4.1 THz across the saddle)", "note": "The barrier is under 3 kT from 250 °C in PBEsol, r²SCAN+rVV10 and RPBE. The motion is then no longer by separate hops, and the rate is only a scale.", "PBEsol": "1.5e10, 3.7e10, 1.1e11, 1.9e11", "r²SCAN+rVV10": "1.5e10, 3.7e10, 1.1e11, 1.9e11", "RPBE": "2.6e10, 6.0e10, 1.5e11, 2.5e11", "fastest_over_slowest": "1.8, 1.6, 1.4, 1.3"}}, "routes_in_PBEsol": {"barrier for hopping, in the easiest direction": "Routes of this height span the whole plane. On the corrected potential one of them has 2 moves, of 1.6 and 1.6 Å, and advances by (-1.4, 2.4) Å."}, "sites_and_saddles_in_PBEsol": {"lowest site": {"place": "an hcp hollow (above an atom of the second layer)", "nearest_neighbours_A": "3 Pd at 2.60", "height_over_the_clean_slab's_outermost_atom_A": 2.02, "most_displaced_atom_of_the_slab": "Pd, by 0.08 Å", "adatom's_Bader_charge_e": 0.62, "adatom's_Hirshfeld_moment_muB": 0.0, "change_in_the_work_function_eV": -0.56, "atoms_around_the_adatom_A": "Bi 0.00 0.00 0.00; Pd 1.43 0.83 -2.00; Pd -1.43 0.83 -2.00; Pd 0.00 -1.66 -2.00; Pd 0.00 3.18 -2.00; Pd 2.75 -1.59 -2.00; Pd -2.75 -1.59 -2.00"}, "saddle of the hop": {"energy_over_the_lowest_site_eV": 0.119, "place": "a bridge", "nearest_neighbours_A": "2 Pd at 2.55, 1 Pd at 2.92, 1 Pd at 3.01", "height_over_the_clean_slab's_outermost_atom_A": 2.0, "most_displaced_atom_of_the_slab": "Pd, by 0.16 Å", "adatom's_Bader_charge_e": 0.61, "adatom's_Hirshfeld_moment_muB": 0.0, "change_in_the_work_function_eV": -0.54, "adatom's_rough_share_of_the_motion_along_the_path": 0.96, "atoms_around_the_adatom_A": "Bi 0.00 0.00 0.00; Pd -1.50 -0.05 -2.06; Pd 1.50 -0.05 -2.06; Pd 0.00 2.26 -1.86; Pd 0.00 -2.37 -1.85; Pd 2.77 2.34 -1.98; Pd -2.77 2.34 -1.98; Pd -2.77 -2.45 -1.99; Pd 2.77 -2.45 -1.99"}, "other site 1": {"energy_over_the_lowest_site_eV": 0.021, "place": "an fcc hollow (above no atom of the second layer)", "nearest_neighbours_A": "3 Pd at 2.60", "height_over_the_clean_slab's_outermost_atom_A": 2.04, "most_displaced_atom_of_the_slab": "Pd, by 0.07 Å", "adatom's_Bader_charge_e": 0.62, "adatom's_Hirshfeld_moment_muB": 0.0, "change_in_the_work_function_eV": -0.55, "atoms_around_the_adatom_A": "Bi 0.00 0.00 0.00; Pd -1.43 -0.82 -2.01; Pd 0.00 1.64 -2.01; Pd 1.42 -0.82 -2.01; Pd -2.76 1.59 -2.00; Pd 0.00 -3.18 -2.00; Pd 2.76 1.59 -2.00"}}, "clean_surface": {"work_function_eV": {"PBEsol": 5.4, "r²SCAN+rVV10": 5.29, "RPBE": 5.04}, "top_layer's_d_band_centre_from_the_Fermi_level_eV": {"PBEsol": {"Pd": -1.79}}, "largest_Hirshfeld_moment_of_an_atom_muB": {"PBEsol": 0.0, "r²SCAN+rVV10": 0.5, "RPBE": 0.41}}, "free_atom": {"moment_muB": {"PBEsol": 3.0, "r²SCAN+rVV10": 3.0, "RPBE": 3.0}}, "notes_on_the_results": {"doubts": ["The clean slab is magnetic in r²SCAN+rVV10 (up to 0.50 μB on an atom) and RPBE (up to 0.41 μB on an atom), but not in PBEsol. That magnetism may be an error of the functional, which its values then carry."]}, "run_times": ["r²SCAN+rVV10 relaxation of a bulk metal in the DFT code (1 atoms): 9 s on 8 vCPUs (AMD EPYC).", "r²SCAN+rVV10 relaxation of a clean slab (64 atoms): 696 s on 16 vCPUs (AMD EPYC).", "PBEsol relaxation of a bulk metal in the DFT code (1 atoms): 7 s on 8 vCPUs (AMD EPYC).", "PBEsol relaxation of a clean slab, 2 runs (64 atoms): 76 to 222 s each on 16 vCPUs (AMD EPYC).", "search for sites and paths on the learned potential PET-MAD-S v1.6.0 (65 atoms): 205 s on 8 vCPUs (AMD EPYC).", "PBEsol single points that steer the search in the DFT code (65 atoms): 16 s on one H100.", "search for sites and paths on the learned potential PET-MAD-S v1.6.0, corrected to the DFT points so far, 2 runs (65 atoms): 98 to 298 s each on 8 vCPUs (AMD EPYC, Intel Xeon).", "PBEsol points that settle a minimum, and its search for lower states, in the DFT code, 2 runs (65 atoms): 27 s each on one H100.", "PBEsol points that settle a saddle, and its search for lower states, in the DFT code (65 atoms): 30 s on one H100.", "PBEsol single point of a clean slab, with the search for lower states, in the DFT code (64 atoms): 229 s on 16 vCPUs (AMD EPYC).", "PBEsol states of a free atom in the DFT code (1 atoms): 13 s on 8 vCPUs (AMD EPYC).", "PBEsol single points for the adatom's vibrations in the DFT code, 2 runs (65 atoms): 18 s each on one H100.", "r²SCAN+rVV10 single point of a clean slab, with the search for lower states, in the DFT code (64 atoms): 250 s on 16 vCPUs (AMD EPYC).", "r²SCAN+rVV10 states of a free atom in the DFT code (1 atoms): 44 s on 8 vCPUs (AMD EPYC).", "r²SCAN+rVV10 points that settle a minimum, and its search for lower states, in the DFT code, 2 runs (65 atoms): 29 to 47 s each on one H100.", "r²SCAN+rVV10 points that settle a saddle, and its search for lower states, in the DFT code (65 atoms): 49 s on one H100.", "RPBE relaxation of a bulk metal in the DFT code (1 atoms): 12 s on 8 vCPUs (AMD EPYC).", "RPBE relaxation of a clean slab, 2 runs (64 atoms): 30 to 203 s each on 16 vCPUs (AMD EPYC).", "RPBE single point of a clean slab, with the search for lower states, in the DFT code (64 atoms): 193 s on 16 vCPUs (AMD EPYC).", "RPBE states of a free atom in the DFT code (1 atoms): 14 s on 8 vCPUs (AMD EPYC).", "RPBE points that settle a minimum, and its search for lower states, in the DFT code, 2 runs (65 atoms): 38 to 86 s each on one H100.", "RPBE points that settle a saddle, and its search for lower states, in the DFT code (65 atoms): 39 s on one H100."]}